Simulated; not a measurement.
{"film": "amorphous In–Ga–Zn oxide (In:Ga:Zn = 10:1:1)", "defect": "one added H", "series": "Added H atoms in amorphous In–Ga–Zn oxide (In:Ga:Zn = 10:1:1), from site to site", "method": "Plane-wave PAW DFT in our DFT code, at the one k-point (¼, ¼, ¼) and at the film's own fixed lattice. r²SCAN found the structures, with the middle of a smooth cutoff at 330 eV in the searches and then at 540 eV. HSE06, DD-PBE0 and HISS are single points at those structures, at 510 eV. DD-PBE0 has 1/ε∞ = 0.25 of exact exchange, by the film's calculated ε∞, and HISS is a double range-separated hybrid. An even number of electrons was relaxed without spin, and then tested for a lower magnetic state in r²SCAN, but in the hybrids only at saddles with a narrow gap. \"HSE06, relaxed\" is no single point, but has each structure converged again in HSE06. At each charge DFT relaxed starting structures about the site, and for a full shell that stayed there a learned potential proposed more. The lowest form at the site was taken, which needn't be the lowest in the cell. Where hops were searched, it then settled, step by step, into any lower minimum that it reaches with its electrons kept, either over less than 0.2 eV or, if that minimum is no hop away, by a way no higher than its lowest hop. Values are for the settled form unless they say otherwise. H was searched throughout one sphere, of radius 3.5 Å about an O, so its forms lie at different places. At +1 it's a hydroxyl. At −1 it was searched as H⁻ on metal, and separately as a hydroxyl beside two electrons that metals trap within 4.2 Å of the H, and a level takes the lower of those in each method unless it says otherwise. That second search mostly began by drawing two metals together as the O between them made way. It had no learned potential, hops or settling, so how fast its form arises is unknown, and charge 0 wasn't started from it. A formation energy has the Fermi level at the conduction edge, counts O from ½O₂ and H from ½H₂ at rest, and has Kumagai and Oba's correction for a charge's images. A level (q/q′) is the Fermi level at which those charges tie. Levels are counted from the same method's conduction edge in the perfect cell, with its atoms at rest, so a negative one is in the gap and a positive one in the band. That edge is at Γ, from a 2×2×2 mesh. Electrons that spread over more than a quarter of the atoms are the band's, and give no value. Atoms' shares and charges, lengths and harmonic wavenumbers are r²SCAN's. A free energy adds the ideal gas and three modes for each atom that comes or goes, and no other change in the film's vibrations or edges. To see whether the glass itself had relaxed, each full shell's form was undone, with any missing O put back in the best of up to 25 holes. A form one hop away wasn't, and may include such a gain. It's the end of one of the lowest few hops, and others may end lower. In, Ga and Zn count as bonded to O within 2.65, 2.35 and 2.5 Å, and to H within 2.45, 2.2 and 2.25. A bond to O is broken or made if it passes that by 0.15 Å on both sides. Coordinates are in Å from the O, the vacant site, the H or the middle of two H.", "film's_making": "The film is modelled by 7 cubic, periodic and stoichiometric cells of 177 atoms, with no surface and no hydrogen of their own. A learned potential cooled each from a melt, at 30 K/ps from 1,900 to 700 K, at no pressure. Most compositions were cooled more slowly, but those like this one then tend to crystallise. 1 more of this film's cells was dropped for beginning to crystallise. r²SCAN relaxed the cells to zero pressure, though a cube keeps a shear stress of about 1 GPa, and aged them: it put a vacancy (neutral, and +2) or a proton at each O, or a hydride beside each metal atom, relaxed, undid that and relaxed again, and kept any form that was over 0.04 eV lower with no O–O or metal–metal bond. A wider search can still find lower ones. A sputtered or ALD film isn't made so, and its structure may differ.", "known_errors": "At 34 sites r²SCAN's search was repeated with twice the effort and another seed. Of their 60 forms, 49 kept their energy within 0.05 eV. Seven came out lower, by up to 0.4 eV (about 30% of r²SCAN's gap), and four higher, by up to 0.75. Forms in five compositions were relaxed again in cells eight times as large, in r²SCAN at the lower cutoff and with no new search. Some bare vacancies then gave their electrons to the band, and fell by 0.4 to 1.5 eV (30% of r²SCAN's gap or more), so the small cell can hold forms that a film wouldn't. They were all three neutral ones whose filled level lay within 0.3 eV of the conduction edge, three of 13 from there to 0.7, and seven of nine at +1 within 0.6, but none of 13 deeper forms. With electrons kept at the defect, 39 levels moved by 0.05 eV (root mean square; 4% of that gap), and 81 formation energies by 0.06, but 20 others, in which more than five atoms move over 0.5 Å, by 0.18 (15%). At the same structures, 16 r²SCAN levels differed in VASP by 0.04 eV, and 40 formation energies by 0.07 (root mean squares; 3 and 5% of the gap). From each method's conduction edge, 29 levels lay on average 0.57 eV higher in r²SCAN than in the RPA with G₀W₀'s edge, and 0.40 higher in HSE06 (19 and 14% of G₀W₀'s gap). DD-PBE0's and HISS's differed from the RPA's by 2 and 5% of it (root mean squares), though their gaps are 17% wider. Those tests were made before the hydroxyl was searched at −1. With about twice the starts its energy stayed within 0.05 eV at 17 of 24 sites, fell at six, by up to 0.3 eV (about 25% of r²SCAN's gap), and rose at one, by 0.4. A site then also starts from the whole cell's other minima, which lowered about one in eight, by a median of 0.3 eV and up to 1.2. Others may be missed by as much. In cells eight times as large, 20 forms with two electrons trapped beside one H were relaxed again too. Five of the nine whose filled level lay over r²SCAN's conduction edge or within 0.3 eV of it gave them to the band, but none of 11 deeper ones. With their electrons kept, their levels moved by 0.05 eV (root mean square; 3% of r²SCAN's gap). With the hydroxyl, 13 r²SCAN levels differed in VASP by 0.02 eV (2% of the gap), and 11 lay on average 0.57 eV over the RPA's, HSE06's 0.36 over, DD-PBE0's 0.04 under and HISS's 0.06 over (19, 12, 1 and 2% of G₀W₀'s gap). The correction for images puts its whole charge at the H, which by a model of two point charges lowers its level by about 0.02 eV.", "lab_check": "We found no measured thermodynamic level or formation energy of this defect in an amorphous film, so those and their trends with composition are unchecked. r²SCAN and HSE06 make H a shallow donor in crystalline ZnO, In₂O₃ and β-Ga₂O₃, as H or muonium is observed to be, while DD-PBE0 and HISS put its (+1/−1) level 0.3 eV under β-Ga₂O₃'s conduction edge. In dense amorphous InGaZnO₄ each method makes the lowest H⁺ stabler than the lowest H⁻ up to the conduction edge, in all eight cells, and in HSE06 no neutral atom was stable at any of 58 sites, as measured carriers and muons imply. A hydroxyl beside two trapped electrons, which was searched after that check, is stabler than the cell's lowest H⁺ at the edge in one of them in DD-PBE0 and HISS, and in none in r²SCAN or HSE06. With no bar set, H⁻'s filled level there (at the 50 or so sites where it stood out from the valence band) was on average 27% shallower in HSE06 than a measured state that grows with H but may be OH's, and 3 to 6% deeper in HISS and DD-PBE0. Five of hydrogen's harmonic wavenumbers in crystalline ZnO and In₂O₃ were 5.3% from measured ones in r²SCAN (root mean square, with the stretches' anharmonicity taken out), which just misses our bar of 5%. HSE06's gap of amorphous InGaZnO₄ is 21% under measured ones, and DD-PBE0's and HISS's are 8 to 9% over.", "cell": {"atoms": "In60 Ga6 Zn6 O105", "side_Å": 13.31, "film's_density_g/cm³": 6.57}, "site": "cell 6, site 133, an O that was chosen at random, apart from its cell's others", "cell's_gap_eV": {"r²SCAN": 1.04, "HSE06": 2.03, "DD-PBE0": 2.72, "HISS": 2.94, "HSE06, relaxed": 2.1}, "calculated_static_permittivity_in_the_correction": 14.6, "charges": [{"charge": "+1", "starting_structures": "50, of which 15 went to another place or bonding", "hydrogen_is": "a hydroxyl", "hydrogen": [{"nearest_O_Å": 1.003, "next_O_Å": 1.68, "between_those_O_Å": 2.66, "nearest_O's_metals": "In at 2.21 Å (6 O), In at 2.24 Å (5 O), In at 2.31 Å (6 O)", "Bader_charge_e": 0.63}], "from_the_chosen_site_Å": 3.57, "film's_change": {"furthest_move": "O by 2.60 Å", "move_over_0.5_Å": "8 O and 2 In", "bonds_broken": "5 In–O, 1 Ga–O and 1 Zn–O", "bonds_made": "7 In–O and 1 Zn–O"}, "atoms_within_3.5_Å_xyz": "H 0.00 0.00 0.00; O -0.45 -0.88 -0.14; O 0.78 1.48 -0.20; In 0.82 -1.74 -1.78; O 2.32 -1.33 -0.43; In -2.58 -0.64 -0.68; O -1.72 1.04 -1.97; In 0.19 1.89 -2.27; In -0.22 -2.90 0.96; O -1.87 2.34 1.06; O 0.66 -0.21 -3.19; In 2.77 1.79 0.09; In -0.02 3.24 0.83; In 2.71 -1.27 1.64", "H's_wavenumbers_cm⁻¹": [2984, 1103, 1038], "formation_energy_eV": {"r²SCAN": -1.16, "HSE06": -0.94, "DD-PBE0": -0.65, "HISS": -0.52, "HSE06, relaxed": -0.93}, "of_which_the_images'_correction_in_r²SCAN_eV": 0.08, "a_lower_form_one_hop_away": {"hop": "the proton moves to another O", "barrier_in_r²SCAN_eV": 0.89, "formation_energy_eV": {"r²SCAN": -1.49, "HSE06": -1.34, "DD-PBE0": -1.04, "HISS": -0.99, "HSE06, relaxed": -1.31}}}, {"charge": "0", "searched_without": "any start from the hydroxyl beside trapped electrons, which with one electron may be a form too, and the lowest", "starting_structures": "2, of which 2 gave electrons to the conduction band", "no_form": "r²SCAN found none here, and the hybrids weren't tried."}, {"charge": "−1", "searched_as": "H⁻ on metal", "starting_structures": "45, of which 13 gave electrons to the conduction band and 2 went to another place or bonding", "hydrogen_is": "H on metal", "hydrogen": [{"nearest_O_Å": 2.506, "its_metals": "In at 1.81 Å (5 O)", "Bader_charge_e": -0.43}], "from_the_chosen_site_Å": 2.65, "film's_change": {"furthest_move": "O by 0.69 Å", "move_over_0.5_Å": "1 O", "bonds_made": "1 Ga–O"}, "atoms_within_3.5_Å_xyz": "H 0.00 0.00 0.00; In 1.49 0.11 1.01; O -1.64 -1.39 1.29; In -2.58 0.23 0.42; O 1.47 2.23 0.40; O -2.00 1.55 -1.13; O 2.68 0.07 -0.96; O -1.19 -1.60 -2.09; In -0.56 2.87 -0.02; In -1.02 0.35 -2.82; In -0.08 -2.95 0.79; O 1.37 -1.99 1.91; O -1.66 2.07 1.62; O 0.87 0.38 3.10; In 2.11 1.93 -1.84; O 0.99 -3.10 -1.04", "H's_wavenumbers_cm⁻¹": [1478, 670, 556], "highest_filled_Kohn–Sham_level_with_over_8%_on_H,_where_near_or_over_the_valence_edge_eV": {"r²SCAN": -0.73, "HSE06": -1.52, "DD-PBE0": -2.19, "HISS": -2.28}, "formation_energy_eV": {"r²SCAN": 1.43, "HSE06": 1.4, "DD-PBE0": 1.1, "HISS": 1.19}, "of_which_the_images'_correction_in_r²SCAN_eV": 0.09, "to_add_for_a_free_energy_eV": {"for its H, against 0.05 bar of H₂": {"100 °C": 0.28, "250 °C": 0.4}}}, {"charge": "−1", "searched_as": "a hydroxyl beside two trapped electrons", "starting_structures": "98, of which 74 gave electrons to the conduction band, 8 went to another place or bonding and 2 trapped their charge elsewhere in the film", "hydrogen_is": "a hydroxyl", "hydrogen": [{"nearest_O_Å": 0.975, "next_O_Å": 2.35, "between_those_O_Å": 3.17, "nearest_O's_metals": "In at 2.30 Å (6 O), In at 2.31 Å (6 O)", "Bader_charge_e": 0.57}], "trapped_electrons": {"of_the_highest_filled_level": "In with 4 O has 18% (and gains 0.52 e), In with 4 O has 17% (and gains 0.50 e)", "closest_of_those_metals": "In–In at 3.10 Å, against 3.65 in the perfect film"}, "from_the_chosen_site_Å": 2.3, "film's_change": {"furthest_move": "O by 1.35 Å", "move_over_0.5_Å": "2 O", "bonds_broken": "1 In–O", "bonds_made": "1 Ga–O"}, "atoms_within_3.5_Å_xyz": "H 0.00 0.00 0.00; O -0.98 0.01 -0.01; O 1.82 -1.33 -0.68; In -1.42 -0.63 -2.18; O 1.87 1.52 -1.33; In -1.65 1.58 1.54; Zn 0.52 -1.02 2.67; O -0.96 2.84 0.02; O -1.15 -2.53 -1.11; O -0.23 0.75 2.90; O -0.17 -2.52 1.66; In -2.20 -2.19 0.89; In 0.87 -3.15 -0.11; In 1.07 3.19 -0.26; O -0.66 1.11 -3.12", "H's_wavenumbers_cm⁻¹": [3600, 925, 570], "trapped_electrons'_Kohn–Sham_level_eV": {"r²SCAN": 0.01, "HSE06": -0.43, "DD-PBE0": -1.06, "HISS": -0.84, "HSE06, relaxed": -0.63}, "formation_energy_eV": {"r²SCAN": 1.38, "HSE06": 1.37, "DD-PBE0": 1.08, "HISS": 1.43, "HSE06, relaxed": 1.29}, "of_which_the_images'_correction_in_r²SCAN_eV": 0.08, "to_add_for_a_free_energy_eV": {"for its H, against 0.05 bar of H₂": {"100 °C": 0.43}}, "relaxed_at_+1,_in_r²SCAN_at_the_lower_cutoff": {"over_the_form_given_at_+1_eV": 0.37, "film's_furthest_atom_from_its_first_place_Å": 0.47}}], "level_(+1/−1)_from_the_conduction_edge_eV": {"r²SCAN": 1.27, "HSE06": 1.16, "DD-PBE0": 0.86, "HISS": 0.85, "HSE06, relaxed": 1.11}, "that_level_with_each_form_at_−1_eV": {"searched as H⁻ on metal": {"r²SCAN": 1.29, "HSE06": 1.17, "DD-PBE0": 0.87, "HISS": 0.85}, "searched as a hydroxyl beside two trapped electrons": {"r²SCAN": 1.27, "HSE06": 1.16, "DD-PBE0": 0.86, "HISS": 0.98, "HSE06, relaxed": 1.11}}, "that_level_with_the_lower_forms_one_hop_away_eV": {"r²SCAN": 1.43, "HSE06": 1.36, "DD-PBE0": 1.06, "HISS": 1.09, "HSE06, relaxed": 1.3}, "stable_charge_at_the_conduction_edge,_before_any_hop": {"r²SCAN": "+1", "HSE06": "+1", "DD-PBE0": "+1", "HISS": "+1", "HSE06, relaxed": "+1"}, "those_methods_agree_on_it": true, "notes": ["At charge +1, it settled outside the places or the bonding that were searched, and the values are for where it went.", "At charge +1, the film doesn't go back once the defect is undone, but in r²SCAN stays 0.77 eV over where it began.", "In the first form at −1, relaxing in HSE06 led to another structure, with a move of 0.6 Å, so that has no value.", "In the second form at −1, in r²SCAN, the highest filled level lies over the conduction edge or within 0.3 eV of it, so in a larger cell the band may take its electrons."], "note_on_the_runs": "A run of rough relaxations has up to four, with the time of all and the steps of the longest.", "run_times": ["rough r²SCAN relaxations of a search, in our DFT code, 28 runs (177 to 178 atoms): 35 to 686 s each on 8 vCPUs (AMD EPYC, Intel Xeon).", "relaxations with a learned potential, and not DFT, 2 runs (178 atoms): 10 to 17 s each on one shared H100.", "rough r²SCAN relaxations of a search, in our DFT code, 31 runs (177 to 178 atoms): 140 to 2,919 s each on 4 vCPUs (AMD EPYC, Intel Xeon).", "r²SCAN relaxation and single point, in our DFT code, 4 runs (177 to 178 atoms): 172 to 788 s each on 8 vCPUs (AMD EPYC, Intel Xeon).", "single points in HSE06, DD-PBE0, HISS, with the search for lower states, in our DFT code, 3 runs (178 atoms): 42 to 54 s each on one H100.", "HSE06 relaxation and single point, in our DFT code, 3 runs (178 atoms): 26 to 35 s each on one H100.", "r²SCAN force constants by finite differences, in our DFT code, 3 runs (178 atoms): 373 to 1,659 s each on 8 vCPUs (AMD EPYC, Intel Xeon).", "the molecule H₂ in each method, in our DFT code (2 atoms): 65 s on one H200.", "r²SCAN relaxation and single point, in our DFT code (177 atoms): 12 s on one H200.", "single points in HSE06, DD-PBE0, HISS, with the search for lower states, in our DFT code (177 atoms): 38 s on one H200.", "HSE06 relaxation and single point, in our DFT code (177 atoms): 21 s on one H200.", "single points in r²SCAN, HSE06, DD-PBE0, HISS, with the search for lower states, in our DFT code (177 atoms): 131 s on one H200.", "single points in HSE06, with the search for lower states, in our DFT code (177 atoms): 39 s on one H200."]}